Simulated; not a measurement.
{"formula": "NaBaCrF6", "space_group": "P312", "property": "magnetocrystalline anisotropy and orbital moments", "method": {"name": "r²SCAN with spin–orbit coupling, in the projected form, by second variation", "program": "dft", "known_error": "On insulators with first-row d³ or high-spin d⁵ ions in our tests, it missed the measured anisotropy by up to 0.35 meV per magnetic atom. On eight of those in the DFT code, second variation missed by up to 0.13 meV, which was half of that crystal's measured value, and gave the wrong sign for one with a tiny anisotropy. r²SCAN has no unique form for spins that can tilt. On 60 random magnets with small cells, in the DFT code but with older PAW data and coarser k-meshes, the spin–orbit part in its multicollinear form, which we trust less, differed from the projected form's by a median of 21%, and had the other sign for 6. In the projected form, second variation came within 10% of self-consistent runs for 56 of the 58 of those that had both."}, "notes": ["These values belong to the calculated collinear order, which may well not be the real one, and another order would have others.", "The anisotropy is for 0 K, and includes the dipolar energy. We haven't tested the orbital moments against measurements.", "The remaining notes are on the crystal's structure and ground state.", "In our tests on five chlorides and bromides, the gap in r²SCAN with a U was up to 1.5 eV too narrow. We have tested no fluoride, whose gap may be several eV too narrow.", "r²SCAN+U can choose the wrong magnetic order, or give one to a crystal that really has none."], "caution": "Some of these results are doubtful; see the notes after them.", "values": {"anisotropy_constant_MJ_per_m3": 0.0, "anisotropy_energy_meV_per_magnetic_atom": 0.0, "easy_plane_at_right_angles_to": "c", "direction_is_clear_of_the_known_error": false, "spin_magnetisation_T": 0.24, "orbital_moments_μB": {"spins along c": {"Cr": -0.025}, "spins along [1 −1 0]": {"Cr": -0.025}}}, "structure": {"cell": {"a": 5.566, "c": 5.411}, "sites": [["Na", "1a", 0, 0, 0], ["Ba", "1d", "1/3", "2/3", 0.5], ["Cr", "1e", "2/3", "1/3", 0], ["F", "6l", 0.3785, 0.0568, 0.7968]], "relaxed_in": "r²SCAN+U (U = 1 eV on Cr)", "starting_structure": "a calculated one from the Alexandria database"}, "ground_state": {"method": "r²SCAN+U", "program": "dft", "energy_above_hull_meV_per_atom": 29, "magnetic_order": "ferromagnetic", "kind_of_order_is_decided_in_this_method": false}, "notes_on_the_results": {"notes": ["Spin–orbit coupling is added to the collinear state by second variation. In r²SCAN the spin moments within atomic spheres are Cr 2.40 μB. This calculation leaves out the U, so its moments and gap differ from the ground state's. Without spin–orbit coupling, and on a rough k-mesh, the gap is about 3.8 eV.", "The spins come out lying in the plane at right angles to c. Along c they cost 0.0000 meV per magnetic atom more, so K = 0.0000 MJ/m³, to within about 0.0002 from the k-points and their smearing. K is too near its error, so which direction is easier isn't settled.", "In meV per magnetic atom, the energy along [1 −1 0] less that along c is made of +0.0013 from spin–orbit coupling in second variation and −0.0013 from the dipolar fields between the atoms (without a sample's shape). Half the change in each element's spin–orbit energy is Na +0.0000, Ba −0.0006, Cr +0.0017, F +0.0002. That splits what two elements cause together equally between them, and would add up to the first part if second order were exact.", "Orbital moments are means over a site's atoms, projected on orthogonalised (Löwdin) atomic orbitals, in second variation, and positive where parallel to the atom's spin.", "The anisotropy field 2|K|/M would be 0.0001 T, but no field, magnetic hardness or energy product is given as a value, since K's sign isn't settled.", "The dipolar part is summed over the spin density of the run without spin–orbit coupling. It leaves out each atom's field on itself, taking an atom to be all the points that lie nearest to it. With touching spheres as the atoms, it would be −0.0009 meV per magnetic atom, in place of −0.0013.", "In its projected form, r²SCAN sees the spin density only along the direction that is being tested, so a tilt of the spins away from that direction has no exchange field.", "The finest k-mesh has 640 points, with a smearing of 0.05 eV. The directions are compared by their free energies at that smearing. The PAW data and the cutoff, of 627 eV, are the defaults of the DFT code.", "The remaining notes are on the crystal's structure and ground state.", "The crystal lies 29 meV per atom above another structure of this formula, one from the Materials Project in space group Pna2_1.", "The magnetic order is undecided, since the lowest states are too close to rank with confidence.", "The gap depends on the order: in r²SCAN+U and on the same k-points, another state, with opposed spins and no net moment, has a gap that is 0.07 eV wider."]}, "run_times": {"this_property": ["r²SCAN single point (9 atoms, 80 k-points, spin-polarised): 29 s on 4 vCPUs (Intel Xeon).", "NumPy and SciPy, dipolar sum over the spin density: 15 s on 4 vCPUs (Intel Xeon).", "r²SCAN single point with force-theorem magnetic anisotropy, continued from the converged state (9 atoms, 80 k-points, 640-point k-mesh for the non-self-consistent bands, spin-polarised): 4.0 min on 4 vCPUs (Intel Xeon).", "Together these used 19 vCPU-minutes."]}}